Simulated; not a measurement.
{"formula": "InVO4", "space_group": "Cmcm", "property": "the elastic constants, and the bulk, shear and Young's moduli", "method": {"name": "small strains, starting from the crystal as relaxed in BEEF-vdW", "program": "VASP 6.6.1", "run_in": "BEEF-vdW", "as_run": ["VASP strained the relaxed crystal, in BEEF-vdW."], "by_quantity": ["bulk modulus: BEEF-vdW, Hill's mean"], "in_general": "The cell is strained slightly along each independent direction, its atoms are relaxed, and the elastic constants are read from the stresses, in the ground state's own method and magnetic order. The moduli are Hill's means for a dense polycrystal at 0 K. They say how a perfect crystal gives at first, and nothing of when it yields or breaks. Our DFT code, VASP or ABINIT gives the forces and stresses, and our own scripts fit the constants to them. Outside our DFT code they also relax the atoms, and they correct VASP's stress for its cutoff."}, "notes": ["VASP strained the relaxed crystal, in BEEF-vdW."], "values": {"bulk_modulus_in_GPa": 77, "shear_modulus_in_GPa": 41, "Young's_modulus_in_GPa": 105}, "structure": {"cell": {"a": 5.826, "b": 8.705, "c": 6.753}, "sites": [["In", "4a", 0, 0, 0], ["V", "4c", 0, 0.3582, 0.25], ["O", "8f", 0, 0.2473, 0.0482], ["O", "8g", 0.2437, 0.9729, 0.25]], "relaxed_in": "BEEF-vdW", "starting_structure": "a measured one from the Crystallography Open Database"}, "notes_on_the_results": {"notes": ["Elastic constants in GPa (atoms relaxed under strains of about 1%, x along a and y in the plane of a and b): C₁₁ = 188, C₁₂ = 59.0, C₁₃ = 62.5, C₂₂ = 100, C₂₃ = 36.5, C₃₃ = 130, C₄₄ = 43.7, C₅₅ = 44.2, C₆₆ = 34.5.", "A polycrystal, by Hill's mean: bulk modulus 77.3 GPa, shear modulus 41.1 GPa, Young's modulus 105 GPa, Poisson's ratio 0.27."]}, "run_times": {"this_calculation": ["The learned potential PET-OMat, finite-difference Hessian to precondition DFT's relaxation, 7 runs (12 atoms): 9 to 11 s each on 4 vCPUs (Intel Xeon), summing to 70 s.", "VASP, BEEF-vdW relaxation in a fixed cell for the elastic constants, 7 runs (12 atoms, 128 k-points): from 2.3 min (2 steps) to 13 min (4 steps) on 16 vCPUs, summing to 52 min.", "Together these used 14 vCPU-hours."]}}